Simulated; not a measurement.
{"formula": "SrPbTeO6", "space_group": "P-31c", "property": "electric field gradients and quadrupole couplings", "method": {"name": "r²SCAN", "program": "dft", "known_error": "In our tests on 74 crystals, 83 quadrupole couplings of various elements lay typically 10% from the measured ones, and within 25% four times in five, though small ones can be far off."}, "notes": ["The gradients are for atoms at rest. Vzz is the tensor's principal value of largest size. A coupling is the size of eQVzz/h, for the isotope's tabulated quadrupole moment Q (Stone, IAEA, INDC(NDS)-0833, 2021).", "Spin–orbit coupling is left out, which can move the gradients at and beside Pb and Te. In our tests it moved some heavy elements' by next to nothing, and Bi's in Bi₂Se₃ by over half.", "We haven't compared a gradient at Pb with measurement, so the known error doesn't cover it.", "The remaining notes are on the crystal's structure and ground state.", "The gap in r²SCAN is typically 20 to 30% too narrow, by our tests."], "caution": "Some of these results are doubtful; see the notes after them.", "values": {"sites": {"Sr": {"Vzz_1e21_V_per_m2": -2.36, "asymmetry": 0.0, "isotope": "87Sr", "quadrupole_coupling_size_MHz": 17.4, "highest_NQR_line_MHz": 2.9}, "Pb": {"Vzz_1e21_V_per_m2": 16.5, "asymmetry": 0.0}, "Te": {"Vzz_1e21_V_per_m2": 2.34, "asymmetry": 0.0}, "O": {"Vzz_1e21_V_per_m2": 10.2, "asymmetry": 0.97, "Vzz_axis": "at 20° to its shortest bond (to Te)", "isotope": "17O", "quadrupole_coupling_size_MHz": 6.32, "highest_NQR_line_MHz": 1.68}}}, "structure": {"cell": {"a": 5.466, "c": 10.595}, "sites": [["Sr", "2b", 0, 0, 0], ["Pb", "2c", "1/3", "2/3", 0.25], ["Te", "2d", "2/3", "1/3", 0.25], ["O", "12i", 0.0326, 0.3882, 0.6447]], "relaxed_in": "r²SCAN", "starting_structure": "a calculated one from the Alexandria database"}, "ground_state": {"method": "r²SCAN", "program": "dft", "energy_above_hull_meV_per_atom": 0, "magnetic_order": "none"}, "notes_on_the_results": {"notes": ["By Löwdin's projections, O's p orbital along the axis of Vzz holds 1.49 electrons, and the two across it 1.76 each on average. These counts move charge from anions to cations, so they compare only between sites with like neighbours, and to about 0.03 electron. In our tests such counts followed large changes of a gradient, but not always those of about 10%.", "Where the asymmetry is near 1, Vzz's sign and axis say little."]}, "run_times": {"this_property": ["r²SCAN single point with electric field gradients (18 atoms, 196 k-points): 21 s on 4 vCPUs (Intel Xeon).", "r²SCAN single point (18 atoms, 196 k-points): 36 s on 4 vCPUs (Intel Xeon).", "Together these used 3.8 vCPU-minutes."]}}